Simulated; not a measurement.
{"formula": "Cs2TlMoBr6", "space_group": "Fm-3m", "property": "orbital make-up of the electronic states", "method": {"name": "r²SCAN+U+rVV10 (U = 2.7 eV on Mo), with Löwdin's projections of the states", "program": "our DFT code", "known_error": "In our tests on eleven compounds of Cr to Ni, VASP's U, which acts on other orbitals than our DFT code's, gave the d states 1 to 9 points more of the valence edge, in one made the lowest empty state another band's, and moved the d states' centre up by up to 0.4 eV and the anion's p down by up to 0.6 in the five where those were compared, while another choice of orbitals often changes a share by 10 to 60% of itself."}, "notes": ["Our DFT code projects the states on free atoms' orbitals, made orthogonal by Löwdin's method, and our own script averages over energy, so counts and shares are approximate.", "A shell's centre is the mean energy of the middle 80% of its filled states, over all its element's atoms, and its marks are the means around their 10% and 90% points. Its count includes its share of the bonds, so a formally empty shell has one too.", "Energies are from the valence-band top, and states are counted down to −17 eV. A shell may have gaps between its marks, so its centre is a mean and needn't be a level. Weight in a distant band can pull a mark far out, and the centre too.", "The U lowers the filled states of the shell that it acts on and raises the empty ones, so these figures depend on its size.", "The shares of the highest filled and the lowest empty state are means over any states that are degenerate with them. Those within 0.3 eV can differ, since a flatter band nearby can outweigh that state.", "The rest of the states lies in shells that aren't named, such as most elements' outer s, or in no orbital, as between the atoms. Most metals' empty p shells aren't projected on, so their neighbours' counts and shares take in part of that weight.", "The empty d shell of Cs isn't projected on, so the other atoms' shares take in part of that weight.", "These states are calculated without spin–orbit coupling, which would split Br 4p, Cs 5p and Tl 6p.", "The remaining notes are on the crystal's structure and ground state.", "r²SCAN+U+rVV10 can choose the wrong magnetic order, or give one to a crystal that really has none."], "caution": "The crystal's structure or ground state is in some doubt; see the notes after the results.", "structure": {"cell": {"a": 11.384}, "sites": [["Cs", "8c", 0.25, 0.25, 0.25], ["Tl", "4a", 0, 0, 0], ["Mo", "4b", 0.5, 0.5, 0.5], ["Br", "24e", 0.2705, 0, 0]], "relaxed_in": "r²SCAN+U+rVV10 (U = 2.7 eV on Mo)", "starting_structure": "a calculated one from the Open Quantum Materials Database"}, "values": {"filled_shells": {"Cs 5p": {"electrons_per_atom": 6.0, "centre_eV": -7.25, "lower_mark_eV": -7.3, "upper_mark_eV": -7.2}, "Tl 6s": {"electrons_per_atom": 1.9, "centre_eV": -3.35, "lower_mark_eV": -5.3, "upper_mark_eV": -0.3}, "Tl 6p": {"electrons_per_atom": 1.0, "centre_eV": null, "lower_mark_eV": null, "upper_mark_eV": -1.3}, "Mo 4d": {"electrons_per_atom": 4.6, "centre_eV": -2.44, "lower_mark_eV": null, "upper_mark_eV": -0.3}, "Br 4p": {"electrons_per_atom": 5.5, "centre_eV": -1.74, "lower_mark_eV": -3.5, "upper_mark_eV": -0.6}}, "shares_within_0.3_eV_of_the_valence_band_top_percent": {"Br 4p": 59, "Tl 6s": 20, "Mo 4d": 19, "the rest": 3}, "shares_within_0.3_eV_of_the_conduction_band_bottom_percent": {"Mo 4d": 50, "Br 4p": 21, "Tl 6p": 17, "Tl 6s": 1, "the rest": 10}, "shares_of_the_highest_filled_state_percent": {"Br 4p": 61, "Tl 6s": 36, "the rest": 3}, "shares_of_the_lowest_empty_state_percent": {"Mo 4d": 53, "Br 4p": 19, "Tl 6p": 18, "the rest": 10}}, "ground_state": {"method": "r²SCAN+U+rVV10", "program": "our DFT code", "energy_above_hull_meV_per_atom": 27, "magnetic_order": "antiferromagnetic"}, "notes_on_the_results": {"notes": ["Part of Tl 6p lies far down, among the s bands, which pull its lower mark down to −14.0 eV, and can pull its centre too, which comes out at −5.41 eV, so neither is given as a value.", "Part of Mo 4d lies far down, among the s bands, which pull its lower mark down to −5.0 eV, so that isn't given as a value.", "The highest energy at which Cs 5p holds most of the states is −7.21 eV, and the next band begins 1.70 eV above that.", "The remaining notes are on the crystal's structure and ground state.", "The gap in r²SCAN+U+rVV10 may be too narrow, but a U on Mo or W can also open a gap in a crystal that is really a metal."]}, "run_times": {"this_property": ["Our DFT code, r²SCAN+U+rVV10 single point with density of states (20 atoms, 4×4×4 k-mesh, 8×8×8 k-mesh for the density of states, spin-polarised): 95 s on 16 vCPUs (Intel Xeon)."]}}